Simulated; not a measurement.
{"series": "HF splitting across the bonds of amorphous SiOCN with 11% H", "what_changes": "the bond", "about": "These values are gathered from the members' own records, and the series may have further members that aren't given here. A pair of members is compared in the methods that have both. The methods disagree on it if two put it in opposite orders, each by more than any stated margin, and it's otherwise too close to tell if one is within that margin. Signs are counted likewise. A percentage is null where the mean size is within the margin. Agreement between methods doesn't show that they're right.", "quantities": [{"quantity": "the lowest top over the free gas, in eV", "methods_and_checks": ["Plane-wave PAW DFT in VASP 6.6.1, at Γ, in periodic amorphous cells with no surface, which a learned potential quenched or annealed and DFT relaxed. The learned potential PET-MAD searched the bonds, and r²SCAN+rVV10 repeated a few. The other methods are single points at its structures. A molecule H–Y splits across a bond M–X, to give M–Y and X–H. It reacts, with no second one to help it, and energies have no zero-point term. A top is a path's highest saddle, and its barrier counts from the lowest minimum found before it, inside the film. A lowest value is among the few bonds that DFT repeated, and a typical one is a mean over about three near the potential's median. Energies over the free gas include the strain of making room in a cell of fixed volume, which a surface would spare, and which can outweigh the bonds' own energies in a dense film or for a large molecule. At a metal, Y usually ends among several cations, of which M is only one and needn't be the nearest, so a film's different bonds can give much the same products. In a silicate X may have no second Si, so that the reaction there cuts no bridge between two Si. These reactions missed our thin check against measurements: the lowest energies of reaction were about 1.1 eV (530%) too low, the measured ones lay between our lowest and typical ones, and one of three orders was wrong. In small molecules all four functionals put such tops about 0.2 eV (15%) under CCSD(T)'s, so their agreement doesn't bound the error. A typical value is also unsure by about 0.2 eV (11 to 27%), from the choice of bonds. In films with a metal, a harder search moved values by up to 0.4 eV (about half their size), and a large molecule's typical ones by far more."], "members": [{"member": "Si–C", "r²SCAN+rVV10": 0.51, "r²SCAN": 0.66, "rev-vdW-DF2": 0.72, "PBE0-D3(BJ)": 0.63}, {"member": "Si–N", "note": "Of the 6 bonds studied, the molecule splits at another bond first at 1.", "r²SCAN+rVV10": -0.15, "r²SCAN": 0.01, "rev-vdW-DF2": -0.09, "PBE0-D3(BJ)": 0.02}, {"member": "Si–O", "r²SCAN+rVV10": 0.09, "r²SCAN": 0.25, "rev-vdW-DF2": 0.13, "PBE0-D3(BJ)": 0.25}], "agreement": {"margin": 0.1, "all methods": {"on_each_member's_sign": {"agree": 1, "disagree": 0, "too_close_to_tell": 2}, "on_each_pair's_order": {"agree": 3, "disagree": 0}}, "r²SCAN against r²SCAN+rVV10": {"on_each_member's_sign": {"agree": 1, "disagree": 0, "too_close_to_tell": 2}, "on_each_pair's_order": {"agree": 3, "disagree": 0}, "mean_difference": 0.157, "mean_absolute_difference_as_percent_of_the_mean_size": 62.7, "mean_absolute_difference_in_changes_between_members_as_percent_of_their_mean_size": 1.5}, "rev-vdW-DF2 against r²SCAN+rVV10": {"on_each_member's_sign": {"agree": 1, "disagree": 0, "too_close_to_tell": 2}, "on_each_pair's_order": {"agree": 3, "disagree": 0}, "mean_difference": 0.103, "mean_absolute_difference_as_percent_of_the_mean_size": 41.3, "mean_absolute_difference_in_changes_between_members_as_percent_of_their_mean_size": 25.8}, "PBE0-D3(BJ) against r²SCAN+rVV10": {"on_each_member's_sign": {"agree": 1, "disagree": 0, "too_close_to_tell": 2}, "on_each_pair's_order": {"agree": 3, "disagree": 0}, "mean_difference": 0.15, "mean_absolute_difference_as_percent_of_the_mean_size": 60.0, "mean_absolute_difference_in_changes_between_members_as_percent_of_their_mean_size": 7.6}}}, {"quantity": "the barrier at the bond with the lowest top, in eV", "methods_and_checks": ["Plane-wave PAW DFT in VASP 6.6.1, at Γ, in periodic amorphous cells with no surface, which a learned potential quenched or annealed and DFT relaxed. The learned potential PET-MAD searched the bonds, and r²SCAN+rVV10 repeated a few. The other methods are single points at its structures. A molecule H–Y splits across a bond M–X, to give M–Y and X–H. It reacts, with no second one to help it, and energies have no zero-point term. A top is a path's highest saddle, and its barrier counts from the lowest minimum found before it, inside the film. A lowest value is among the few bonds that DFT repeated, and a typical one is a mean over about three near the potential's median. Energies over the free gas include the strain of making room in a cell of fixed volume, which a surface would spare, and which can outweigh the bonds' own energies in a dense film or for a large molecule. At a metal, Y usually ends among several cations, of which M is only one and needn't be the nearest, so a film's different bonds can give much the same products. In a silicate X may have no second Si, so that the reaction there cuts no bridge between two Si. These reactions missed our thin check against measurements: the lowest energies of reaction were about 1.1 eV (530%) too low, the measured ones lay between our lowest and typical ones, and one of three orders was wrong. In small molecules all four functionals put such tops about 0.2 eV (15%) under CCSD(T)'s, so their agreement doesn't bound the error. A typical value is also unsure by about 0.2 eV (11 to 27%), from the choice of bonds. In films with a metal, a harder search moved values by up to 0.4 eV (about half their size), and a large molecule's typical ones by far more."], "members": [{"member": "Si–C", "r²SCAN+rVV10": 1.29, "r²SCAN": 1.29, "rev-vdW-DF2": 1.44, "PBE0-D3(BJ)": 1.33}, {"member": "Si–N", "note": "Of the 6 bonds studied, the molecule splits at another bond first at 1.", "r²SCAN+rVV10": 0.68, "r²SCAN": 0.71, "rev-vdW-DF2": 0.66, "PBE0-D3(BJ)": 0.79}, {"member": "Si–O", "r²SCAN+rVV10": 0.71, "r²SCAN": 0.74, "rev-vdW-DF2": 0.71, "PBE0-D3(BJ)": 0.82}], "agreement": {"margin": 0.1, "all methods": {"on_each_member's_sign": {"agree": 3, "disagree": 0}, "on_each_pair's_order": {"agree": 2, "disagree": 0, "too_close_to_tell": 1}}, "r²SCAN against r²SCAN+rVV10": {"on_each_member's_sign": {"agree": 3, "disagree": 0}, "on_each_pair's_order": {"agree": 2, "disagree": 0, "too_close_to_tell": 1}, "mean_difference": 0.02, "mean_absolute_difference_as_percent_of_the_mean_size": 2.2, "mean_absolute_difference_in_changes_between_members_as_percent_of_their_mean_size": 4.9}, "rev-vdW-DF2 against r²SCAN+rVV10": {"on_each_member's_sign": {"agree": 3, "disagree": 0}, "on_each_pair's_order": {"agree": 2, "disagree": 0, "too_close_to_tell": 1}, "mean_difference": 0.0433, "mean_absolute_difference_as_percent_of_the_mean_size": 6.3, "mean_absolute_difference_in_changes_between_members_as_percent_of_their_mean_size": 27.9}, "PBE0-D3(BJ) against r²SCAN+rVV10": {"on_each_member's_sign": {"agree": 3, "disagree": 0}, "on_each_pair's_order": {"agree": 2, "disagree": 0, "too_close_to_tell": 1}, "mean_difference": 0.0867, "mean_absolute_difference_as_percent_of_the_mean_size": 9.7, "mean_absolute_difference_in_changes_between_members_as_percent_of_their_mean_size": 11.5}}}, {"quantity": "the lowest energy of reaction, in eV", "methods_and_checks": ["Plane-wave PAW DFT in VASP 6.6.1, at Γ, in periodic amorphous cells with no surface, which a learned potential quenched or annealed and DFT relaxed. The learned potential PET-MAD searched the bonds, and r²SCAN+rVV10 repeated a few. The other methods are single points at its structures. A molecule H–Y splits across a bond M–X, to give M–Y and X–H. It reacts, with no second one to help it, and energies have no zero-point term. A top is a path's highest saddle, and its barrier counts from the lowest minimum found before it, inside the film. A lowest value is among the few bonds that DFT repeated, and a typical one is a mean over about three near the potential's median. Energies over the free gas include the strain of making room in a cell of fixed volume, which a surface would spare, and which can outweigh the bonds' own energies in a dense film or for a large molecule. At a metal, Y usually ends among several cations, of which M is only one and needn't be the nearest, so a film's different bonds can give much the same products. In a silicate X may have no second Si, so that the reaction there cuts no bridge between two Si. These reactions missed our thin check against measurements: the lowest energies of reaction were about 1.1 eV (530%) too low, the measured ones lay between our lowest and typical ones, and one of three orders was wrong. In small molecules all four functionals put such tops about 0.2 eV (15%) under CCSD(T)'s, so their agreement doesn't bound the error. A typical value is also unsure by about 0.2 eV (11 to 27%), from the choice of bonds. In films with a metal, a harder search moved values by up to 0.4 eV (about half their size), and a large molecule's typical ones by far more."], "members": [{"member": "Si–C", "r²SCAN+rVV10": -3.55, "r²SCAN": -3.43, "rev-vdW-DF2": -2.94, "PBE0-D3(BJ)": -3.56}, {"member": "Si–N", "r²SCAN+rVV10": -1.75, "r²SCAN": -1.61, "rev-vdW-DF2": -1.43, "PBE0-D3(BJ)": -1.58}, {"member": "Si–O", "r²SCAN+rVV10": -1.44, "r²SCAN": -1.29, "rev-vdW-DF2": -1.24, "PBE0-D3(BJ)": -1.26}], "agreement": {"margin": 0.1, "all methods": {"on_each_member's_sign": {"agree": 3, "disagree": 0}, "on_each_pair's_order": {"agree": 3, "disagree": 0}}, "r²SCAN against r²SCAN+rVV10": {"on_each_member's_sign": {"agree": 3, "disagree": 0}, "on_each_pair's_order": {"agree": 3, "disagree": 0}, "mean_difference": 0.137, "mean_absolute_difference_as_percent_of_the_mean_size": 6.1, "mean_absolute_difference_in_changes_between_members_as_percent_of_their_mean_size": 1.4}, "rev-vdW-DF2 against r²SCAN+rVV10": {"on_each_member's_sign": {"agree": 3, "disagree": 0}, "on_each_pair's_order": {"agree": 3, "disagree": 0}, "mean_difference": 0.377, "mean_absolute_difference_as_percent_of_the_mean_size": 16.8, "mean_absolute_difference_in_changes_between_members_as_percent_of_their_mean_size": 19.4}, "PBE0-D3(BJ) against r²SCAN+rVV10": {"on_each_member's_sign": {"agree": 3, "disagree": 0}, "on_each_pair's_order": {"agree": 3, "disagree": 0}, "mean_difference": 0.113, "mean_absolute_difference_as_percent_of_the_mean_size": 5.3, "mean_absolute_difference_in_changes_between_members_as_percent_of_their_mean_size": 9.0}}}, {"quantity": "a typical top over the free gas, in eV", "methods_and_checks": ["Plane-wave PAW DFT in VASP 6.6.1, at Γ, in periodic amorphous cells with no surface, which a learned potential quenched or annealed and DFT relaxed. The learned potential PET-MAD searched the bonds, and r²SCAN+rVV10 repeated a few. The other methods are single points at its structures. A molecule H–Y splits across a bond M–X, to give M–Y and X–H. It reacts, with no second one to help it, and energies have no zero-point term. A top is a path's highest saddle, and its barrier counts from the lowest minimum found before it, inside the film. A lowest value is among the few bonds that DFT repeated, and a typical one is a mean over about three near the potential's median. Energies over the free gas include the strain of making room in a cell of fixed volume, which a surface would spare, and which can outweigh the bonds' own energies in a dense film or for a large molecule. At a metal, Y usually ends among several cations, of which M is only one and needn't be the nearest, so a film's different bonds can give much the same products. In a silicate X may have no second Si, so that the reaction there cuts no bridge between two Si. These reactions missed our thin check against measurements: the lowest energies of reaction were about 1.1 eV (530%) too low, the measured ones lay between our lowest and typical ones, and one of three orders was wrong. In small molecules all four functionals put such tops about 0.2 eV (15%) under CCSD(T)'s, so their agreement doesn't bound the error. A typical value is also unsure by about 0.2 eV (11 to 27%), from the choice of bonds. In films with a metal, a harder search moved values by up to 0.4 eV (about half their size), and a large molecule's typical ones by far more."], "members": [{"member": "Si–C", "note": "It's over 3 bonds.", "r²SCAN+rVV10": 1.43, "r²SCAN": 1.61, "rev-vdW-DF2": 1.48, "PBE0-D3(BJ)": 1.65}, {"member": "Si–N", "note": "It's over 2 bonds. Of the 3 typical bonds studied, the molecule splits at another bond first at 1. M and X stay bonded at 2 of them.", "r²SCAN+rVV10": 1.09, "r²SCAN": 1.29, "rev-vdW-DF2": 1.05, "PBE0-D3(BJ)": 1.3}, {"member": "Si–O", "note": "It's over 3 bonds. M and X stay bonded at 3 of them. A doubt at one of them: The path's own end is only 0.17 eV under its top, so the way on to the products' lowest form may pass higher.", "r²SCAN+rVV10": 1.13, "r²SCAN": 1.29, "rev-vdW-DF2": 1.17, "PBE0-D3(BJ)": 1.28}], "agreement": {"margin": 0.1, "all methods": {"on_each_member's_sign": {"agree": 3, "disagree": 0}, "on_each_pair's_order": {"agree": 2, "disagree": 0, "too_close_to_tell": 1}}, "r²SCAN against r²SCAN+rVV10": {"on_each_member's_sign": {"agree": 3, "disagree": 0}, "on_each_pair's_order": {"agree": 2, "disagree": 0, "too_close_to_tell": 1}, "mean_difference": 0.18, "mean_absolute_difference_as_percent_of_the_mean_size": 14.8, "mean_absolute_difference_in_changes_between_members_as_percent_of_their_mean_size": 11.8}, "rev-vdW-DF2 against r²SCAN+rVV10": {"on_each_member's_sign": {"agree": 3, "disagree": 0}, "on_each_pair's_order": {"agree": 2, "disagree": 0, "too_close_to_tell": 1}, "mean_difference": 0.0167, "mean_absolute_difference_as_percent_of_the_mean_size": 3.6, "mean_absolute_difference_in_changes_between_members_as_percent_of_their_mean_size": 26.5}, "PBE0-D3(BJ) against r²SCAN+rVV10": {"on_each_member's_sign": {"agree": 3, "disagree": 0}, "on_each_pair's_order": {"agree": 2, "disagree": 0, "too_close_to_tell": 1}, "mean_difference": 0.193, "mean_absolute_difference_as_percent_of_the_mean_size": 15.9, "mean_absolute_difference_in_changes_between_members_as_percent_of_their_mean_size": 20.6}}}, {"quantity": "a typical barrier, in eV", "methods_and_checks": ["Plane-wave PAW DFT in VASP 6.6.1, at Γ, in periodic amorphous cells with no surface, which a learned potential quenched or annealed and DFT relaxed. The learned potential PET-MAD searched the bonds, and r²SCAN+rVV10 repeated a few. The other methods are single points at its structures. A molecule H–Y splits across a bond M–X, to give M–Y and X–H. It reacts, with no second one to help it, and energies have no zero-point term. A top is a path's highest saddle, and its barrier counts from the lowest minimum found before it, inside the film. A lowest value is among the few bonds that DFT repeated, and a typical one is a mean over about three near the potential's median. Energies over the free gas include the strain of making room in a cell of fixed volume, which a surface would spare, and which can outweigh the bonds' own energies in a dense film or for a large molecule. At a metal, Y usually ends among several cations, of which M is only one and needn't be the nearest, so a film's different bonds can give much the same products. In a silicate X may have no second Si, so that the reaction there cuts no bridge between two Si. These reactions missed our thin check against measurements: the lowest energies of reaction were about 1.1 eV (530%) too low, the measured ones lay between our lowest and typical ones, and one of three orders was wrong. In small molecules all four functionals put such tops about 0.2 eV (15%) under CCSD(T)'s, so their agreement doesn't bound the error. A typical value is also unsure by about 0.2 eV (11 to 27%), from the choice of bonds. In films with a metal, a harder search moved values by up to 0.4 eV (about half their size), and a large molecule's typical ones by far more."], "members": [{"member": "Si–C", "note": "It's over 3 bonds.", "r²SCAN+rVV10": 1.54, "r²SCAN": 1.55, "rev-vdW-DF2": 1.46, "PBE0-D3(BJ)": 1.63}, {"member": "Si–N", "note": "It's over 2 bonds. Of the 3 typical bonds studied, the molecule splits at another bond first at 1. M and X stay bonded at 2 of them.", "r²SCAN+rVV10": 1.65, "r²SCAN": 1.67, "rev-vdW-DF2": 1.5, "PBE0-D3(BJ)": 1.72}, {"member": "Si–O", "note": "It's over 3 bonds. M and X stay bonded at 3 of them. A doubt at one of them: The path's own end is only 0.17 eV under its top, so the way on to the products' lowest form may pass higher.", "r²SCAN+rVV10": 1.73, "r²SCAN": 1.75, "rev-vdW-DF2": 1.7, "PBE0-D3(BJ)": 1.79}], "agreement": {"margin": 0.1, "all methods": {"on_each_member's_sign": {"agree": 3, "disagree": 0}, "on_each_pair's_order": {"agree": 1, "disagree": 0, "too_close_to_tell": 2}}, "r²SCAN against r²SCAN+rVV10": {"on_each_member's_sign": {"agree": 3, "disagree": 0}, "on_each_pair's_order": {"agree": 2, "disagree": 0, "too_close_to_tell": 1}, "mean_difference": 0.0167, "mean_absolute_difference_as_percent_of_the_mean_size": 1.0, "mean_absolute_difference_in_changes_between_members_as_percent_of_their_mean_size": 5.3}, "rev-vdW-DF2 against r²SCAN+rVV10": {"on_each_member's_sign": {"agree": 3, "disagree": 0}, "on_each_pair's_order": {"agree": 1, "disagree": 0, "too_close_to_tell": 2}, "mean_difference": -0.0867, "mean_absolute_difference_as_percent_of_the_mean_size": 5.3, "mean_absolute_difference_in_changes_between_members_as_percent_of_their_mean_size": 63.2}, "PBE0-D3(BJ) against r²SCAN+rVV10": {"on_each_member's_sign": {"agree": 3, "disagree": 0}, "on_each_pair's_order": {"agree": 1, "disagree": 0, "too_close_to_tell": 2}, "mean_difference": 0.0733, "mean_absolute_difference_as_percent_of_the_mean_size": 4.5, "mean_absolute_difference_in_changes_between_members_as_percent_of_their_mean_size": 15.8}}}, {"quantity": "a typical energy of reaction, in eV", "methods_and_checks": ["Plane-wave PAW DFT in VASP 6.6.1, at Γ, in periodic amorphous cells with no surface, which a learned potential quenched or annealed and DFT relaxed. The learned potential PET-MAD searched the bonds, and r²SCAN+rVV10 repeated a few. The other methods are single points at its structures. A molecule H–Y splits across a bond M–X, to give M–Y and X–H. It reacts, with no second one to help it, and energies have no zero-point term. A top is a path's highest saddle, and its barrier counts from the lowest minimum found before it, inside the film. A lowest value is among the few bonds that DFT repeated, and a typical one is a mean over about three near the potential's median. Energies over the free gas include the strain of making room in a cell of fixed volume, which a surface would spare, and which can outweigh the bonds' own energies in a dense film or for a large molecule. At a metal, Y usually ends among several cations, of which M is only one and needn't be the nearest, so a film's different bonds can give much the same products. In a silicate X may have no second Si, so that the reaction there cuts no bridge between two Si. These reactions missed our thin check against measurements: the lowest energies of reaction were about 1.1 eV (530%) too low, the measured ones lay between our lowest and typical ones, and one of three orders was wrong. In small molecules all four functionals put such tops about 0.2 eV (15%) under CCSD(T)'s, so their agreement doesn't bound the error. A typical value is also unsure by about 0.2 eV (11 to 27%), from the choice of bonds. In films with a metal, a harder search moved values by up to 0.4 eV (about half their size), and a large molecule's typical ones by far more."], "members": [{"member": "Si–C", "note": "It's over 3 bonds.", "r²SCAN+rVV10": -0.66, "r²SCAN": -0.49, "rev-vdW-DF2": -0.45, "PBE0-D3(BJ)": -0.47}, {"member": "Si–N", "note": "It's over 3 bonds. M and X stay bonded at 3 of them.", "r²SCAN+rVV10": 0.41, "r²SCAN": 0.6, "rev-vdW-DF2": 0.47, "PBE0-D3(BJ)": 0.6}, {"member": "Si–O", "note": "It's over 3 bonds. M and X stay bonded at 3 of them.", "r²SCAN+rVV10": 0.44, "r²SCAN": 0.61, "rev-vdW-DF2": 0.55, "PBE0-D3(BJ)": 0.57}], "agreement": {"margin": 0.1, "all methods": {"on_each_member's_sign": {"agree": 3, "disagree": 0}, "on_each_pair's_order": {"agree": 2, "disagree": 0, "too_close_to_tell": 1}}, "r²SCAN against r²SCAN+rVV10": {"on_each_member's_sign": {"agree": 3, "disagree": 0}, "on_each_pair's_order": {"agree": 2, "disagree": 0, "too_close_to_tell": 1}, "mean_difference": 0.177, "mean_absolute_difference_as_percent_of_the_mean_size": 35.1, "mean_absolute_difference_in_changes_between_members_as_percent_of_their_mean_size": 1.8}, "rev-vdW-DF2 against r²SCAN+rVV10": {"on_each_member's_sign": {"agree": 3, "disagree": 0}, "on_each_pair's_order": {"agree": 2, "disagree": 0, "too_close_to_tell": 1}, "mean_difference": 0.127, "mean_absolute_difference_as_percent_of_the_mean_size": 25.2, "mean_absolute_difference_in_changes_between_members_as_percent_of_their_mean_size": 13.6}, "PBE0-D3(BJ) against r²SCAN+rVV10": {"on_each_member's_sign": {"agree": 3, "disagree": 0}, "on_each_pair's_order": {"agree": 2, "disagree": 0, "too_close_to_tell": 1}, "mean_difference": 0.17, "mean_absolute_difference_as_percent_of_the_mean_size": 33.8, "mean_absolute_difference_in_changes_between_members_as_percent_of_their_mean_size": 5.5}}}]}